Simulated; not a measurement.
{"material": "amorphous SiO₂/largely crystalline HfO₂ with an oxide layer of 50% La and 50% Lu", "family": "dipole layers between amorphous silica and largely crystalline hafnia", "design": {"dopant": "La", "codopant": "Lu", "share": 50}, "added_cations_1e14_per_cm2": {"La": 3.63, "Lu": 3.63}, "method": "Learned potentials made this structure. NEP89 quenched the two films, and PET-MAD relaxed them, and then, with every mass set to 25 u, melted the middle of the stack at 5000 K, held it at 3200 K for 4.5 ps, cooled it to 1400 K in 9 ps and then to 100 K, and relaxed it. r²SCAN at 500 eV (PAW, Γ point, dipole correction) then relaxed it for up to 12 steps, towards 0.12 eV/Å. Atoms tagged 0 stayed where the potentials put them, and those tagged 2 moved as one body. The undoped stacks' and crystalline oxides' values were calculated beforehand in the DFT code, with the same PAW files. A threshold shift is the vacuum step of a blank, which is the same stack with a layer of HfO₂, less this stack's.", "check_against_measurements": "This method missed its check: for six elements, differences between mean shifts were 0.32 V off, where 0.25 was allowed and predicting no change gives 0.44. That supports a large change's direction, and not its size. The other quantities are unchecked. No measured shift was compared for Lu.", "limits": "There is no silicon channel, gate metal or fixed charge, and the layer was put at the interface by hand. The potentials have no explicit long-range electrostatics. PET-MAD's energies favour large dipoles more than r²SCAN's do, so it probably exaggerates differences between layers. The slab's free faces can set its gap. The melt's height is fixed by an assumed volume for each oxide, which the added thickness mostly repeats.", "note": "This is one small glass. Its step scatters from glass to glass by 0.6 to 1.2 V, depending on the layer, so only the mean of many is a prediction. A state's shares are as the DFT code divides it among the atoms, and another division would give other shares.", "zero_of_the_shifts": "The blank only adds HfO₂ to HfO₂, which should shift nothing, yet its vacuum step lies 0.26 ± 0.05 V from that of the stack with no layer, for an unknown cause. So the zero of these shifts is unsure by about that much, and those from the blank were mostly more negative than the measured ones.", "threshold_shift_of_all_cells_V": {"mean": -0.413, "standard_error": 0.068, "cells": 128, "mean_from_the_stack_with_no_layer": -0.148}, "r2SCAN": {"vacuum_step_hafnia_less_silica_eV": -1.278, "slab_gap_eV": 4.339, "highest_filled_state_shares": {"O": 0.92, "Si": 0.03, "Hf": 0.0, "Lu": 0.05, "La": 0.0}, "lowest_empty_state_shares": {"O": 0.43, "Si": 0.01, "Hf": 0.49, "Lu": 0.02, "La": 0.06}, "threshold_shift_V": 0.31, "largest_force_left_eV_per_angstrom": 0.113, "dopants": {"La": {"effective_coordination_number": 5.22, "oxygen_bond_angstrom": 2.422, "share_of_its_oxygens_on_Si": 0.57, "share_of_its_oxygens_on_Hf": 0.48}, "Lu": {"effective_coordination_number": 5.11, "oxygen_bond_angstrom": 2.198, "share_of_its_oxygens_on_Si": 0.52, "share_of_its_oxygens_on_Hf": 0.43}}, "Si_O_Si_bridges": 41, "oxygens_on_one_Si": 15, "O_O_bonds": 0}, "structure_from_the_learned_potentials": {"cell_angstrom": [10.5, 10.5, 29.0], "elements": "O O O Si O O Si O O Si Si Si O O Si Si O Si O Si O Si Si Si O O Si O Si O O O Si Si O O Si O O Si O O Si O O O O O O O O O O Si O Si Si O O Si O O O O O O O O Si O O O O Hf Hf O O O O O O O O Hf Hf O O Hf O O O Hf O O O O Hf Hf O O O O Hf O Hf O O O Hf O Hf Hf O O O O O Hf Hf Hf O O O Hf Hf O O Hf O Hf O O O Hf O Hf O O O O Hf O Hf O Lu O O Lu O La O O La O Lu La La O O O O Lu O O", "tags": "01101111001111000100001000001101110101111011110100001100111001111000101021211221222121121211111111222211122221221211122112212211122222112112221111111111111111111111", "positions_angstrom": [[9.99, 1.163, 5.245], [1.469, 9.875, 14.003], [5.806, 6.52, 12.619], [6.334, 0.602, 7.035], [10.366, 8.454, 9.234], [6.496, 9.352, 13.747], [9.747, 4.8, 10.692], [0.051, 9.454, 11.834], [8.33, 4.993, 7.737], [7.31, 4.896, 9.001], [0.616, 1.61, 8.949], [4.637, 8.574, 9.813], [8.344, 9.382, 10.497], [0.18, 1.593, 12.84], [10.016, 8.405, 7.625], [2.273, 7.023, 6.855], [2.165, 5.665, 5.957], [1.005, 2.473, 11.731], [5.89, 4.426, 8.321], [10.462, 2.546, 6.034], [2.137, 4.033, 8.026], [7.879, 7.685, 5.811], [3.536, 7.934, 16.842], [8.198, 4.75, 6.12], [9.816, 9.944, 7.124], [5.176, 10.099, 6.483], [4.969, 8.501, 6.705], [7.59, 0.715, 6.016], [7.224, 8.206, 14.655], [8.405, 4.096, 10.023], [8.616, 7.689, 7.249], [0.731, 2.746, 10.094], [0.196, 10.493, 13.168], [9.95, 9.599, 10.316], [2.608, 6.528, 8.38], [10.381, 3.907, 11.949], [9.007, 10.452, 5.799], [2.388, 3.218, 12.25], [2.817, 4.844, 10.325], [7.007, 10.316, 10.077], [3.903, 2.231, 10.308], [3.49, 7.952, 6.26], [4.474, 6.142, 11.759], [6.973, 6.226, 9.837], [10.111, 0.536, 9.641], [6.771, 0.967, 11.129], [8.546, 9.016, 5.048], [9.22, 6.085, 11.583], [6.987, 0.029, 8.4], [0.841, 7.789, 6.904], [8.214, 6.169, 5.278], [1.482, 3.083, 5.673], [4.19, 7.232, 10.581], [3.483, 3.597, 11.125], [6.249, 7.796, 5.967], [5.566, 3.624, 6.922], [1.89, 5.224, 9.091], [4.738, 4.48, 11.68], [2.102, 0.978, 8.719], [2.477, 4.132, 6.441], [10.492, 2.224, 7.617], [0.383, 9.987, 16.783], [6.039, 9.016, 10.502], [3.721, 9.912, 10.004], [3.884, 9.492, 16.618], [5.664, 2.043, 7.235], [4.088, 3.887, 6.294], [4.992, 8.235, 8.293], [2.968, 0.86, 10.114], [6.736, 4.058, 5.874], [0.353, 5.379, 9.597], [9.41, 3.754, 5.69], [3.618, 0.42, 21.938], [8.738, 0.453, 19.867], [2.206, 5.677, 22.423], [2.39, 7.753, 18.019], [1.756, 2.245, 16.516], [8.827, 2.178, 23.903], [8.829, 9.174, 23.904], [3.126, 7.301, 15.432], [1.091, 0.427, 22.138], [6.342, 3.928, 22.138], [0.769, 9.178, 23.95], [6.371, 5.639, 17.749], [10.123, 0.426, 23.53], [7.663, 2.143, 20.356], [8.158, 7.279, 13.688], [2.207, 9.176, 22.424], [2.915, 3.838, 18.126], [8.828, 5.678, 23.906], [3.083, 4.612, 14.905], [8.787, 3.739, 19.714], [2.323, 2.344, 20.278], [10.412, 4.22, 18.454], [8.216, 5.657, 20.24], [7.282, 3.255, 14.244], [3.661, 7.394, 19.748], [7.467, 3.021, 16.22], [8.87, 7.421, 21.946], [3.577, 9.174, 23.896], [8.871, 0.422, 21.947], [0.768, 2.178, 23.951], [9.056, 0.242, 16.092], [5.227, 5.392, 19.425], [0.954, 9.161, 18.563], [6.343, 0.429, 22.138], [3.617, 3.924, 21.94], [1.089, 3.927, 22.135], [4.87, 7.427, 23.525], [10.08, 1.927, 19.47], [7.458, 9.178, 22.431], [2.205, 2.178, 22.423], [7.561, 9.192, 20.301], [6.016, 2.177, 23.952], [4.762, 2.039, 19.442], [10.093, 9.391, 19.954], [10.214, 7.409, 18.369], [4.87, 0.426, 23.524], [10.123, 3.926, 23.529], [1.255, 2.558, 18.463], [4.748, 9.298, 19.451], [1.092, 7.426, 22.137], [6.344, 7.428, 22.14], [3.94, 3.881, 19.843], [4.87, 3.926, 23.524], [6.017, 5.676, 23.952], [7.429, 7.283, 18.256], [3.547, 3.302, 16.137], [8.033, 8.922, 15.893], [7.457, 2.178, 22.43], [3.575, 2.175, 23.894], [3.577, 5.678, 23.895], [0.77, 5.676, 23.95], [10.122, 7.426, 23.529], [5.407, 4.397, 16.364], [8.748, 7.603, 19.779], [3.619, 7.422, 21.939], [2.344, 8.987, 20.275], [9.386, 10.406, 14.115], [8.868, 3.925, 21.947], [7.458, 5.678, 22.432], [6.017, 9.179, 23.951], [3.662, 0.448, 19.83], [8.239, 0.052, 18.006], [9.98, 5.771, 17.022], [4.047, 1.638, 15.144], [0.164, 5.997, 15.048], [4.678, 5.967, 14.589], [8.144, 5.138, 16.203], [8.866, 4.98, 13.792], [6.124, 7.3, 15.517], [9.266, 2.269, 16.311], [1.427, 7.283, 13.782], [7.39, 3.87, 18.256], [2.399, 0.343, 15.761], [6.292, 9.32, 17.562], [6.28, 1.105, 13.557], [2.686, 5.711, 20.292], [6.968, 1.054, 15.859], [2.138, 0.466, 18.473], [4.7, 7.168, 17.717], [7.468, 7.399, 11.499], [3.287, 6.406, 12.84], [1.929, 0.928, 11.33]]}, "structure_after_r2SCAN": {"cell_angstrom": [10.5, 10.5, 29.0], "elements": "O O O Si O O Si O O Si Si Si O O Si Si O Si O Si O Si Si Si O O Si O Si O O O Si Si O O Si O O Si O O Si O O O O O O O O O O Si O Si Si O O Si O O O O O O O O Si O O O O Hf Hf O O O O O O O O Hf Hf O O Hf O O O Hf O O O O Hf Hf O O O O Hf O Hf O O O Hf O Hf Hf O O O O O Hf Hf Hf O O O Hf Hf O O Hf O Hf O O O Hf O Hf O O O O Hf O Hf O Lu O O Lu O La O O La O Lu La La O O O O Lu O O", "tags": "01101111001111000100001000001101110101111011110100001100111001111000101021211221222121121211111111222211122221221211122112212211122222112112221111111111111111111111", "positions_angstrom": [[9.99, 1.163, 5.245], [1.52, 9.83, 13.891], [5.839, 6.418, 12.532], [6.334, 0.602, 7.035], [10.37, 8.436, 9.22], [6.521, 9.135, 13.636], [9.76, 4.782, 10.631], [0.113, 9.405, 11.753], [8.33, 4.993, 7.737], [7.31, 4.896, 9.001], [0.626, 1.571, 8.916], [4.656, 8.559, 9.808], [8.353, 9.392, 10.486], [0.199, 1.55, 12.755], [10.016, 8.405, 7.625], [2.273, 7.023, 6.855], [2.165, 5.665, 5.957], [1.043, 2.44, 11.669], [5.89, 4.426, 8.321], [10.462, 2.546, 6.034], [2.137, 4.033, 8.026], [7.879, 7.685, 5.811], [3.624, 7.781, 16.662], [8.198, 4.75, 6.12], [9.816, 9.944, 7.124], [5.176, 10.099, 6.483], [4.969, 8.501, 6.705], [7.59, 0.715, 6.016], [7.276, 8.039, 14.573], [8.403, 4.073, 10.003], [8.616, 7.689, 7.249], [0.792, 2.714, 10.038], [0.243, 10.45, 13.07], [9.953, 9.59, 10.278], [2.608, 6.528, 8.38], [10.42, 3.873, 11.866], [9.007, 10.452, 5.799], [2.433, 3.165, 12.186], [2.794, 4.838, 10.315], [7.008, 10.301, 10.061], [3.884, 2.21, 10.176], [3.49, 7.952, 6.26], [4.513, 6.066, 11.651], [6.98, 6.228, 9.823], [10.097, 0.531, 9.617], [6.741, 0.952, 11.096], [8.546, 9.016, 5.048], [9.264, 6.064, 11.52], [6.987, 0.029, 8.4], [0.841, 7.789, 6.904], [8.214, 6.169, 5.278], [1.482, 3.083, 5.673], [4.203, 7.207, 10.536], [3.496, 3.557, 11.033], [6.249, 7.796, 5.967], [5.566, 3.624, 6.922], [1.886, 5.226, 9.072], [4.791, 4.413, 11.523], [2.085, 0.892, 8.657], [2.477, 4.132, 6.441], [10.492, 2.224, 7.617], [0.449, 9.845, 16.619], [6.057, 8.996, 10.49], [3.736, 9.888, 9.987], [3.995, 9.33, 16.435], [5.664, 2.043, 7.235], [4.088, 3.887, 6.294], [4.992, 8.235, 8.293], [2.972, 0.824, 10.042], [6.736, 4.058, 5.874], [0.342, 5.378, 9.532], [9.41, 3.754, 5.69], [3.735, 0.272, 21.724], [8.857, 0.32, 19.67], [2.322, 5.529, 22.209], [2.472, 7.597, 17.823], [1.835, 2.129, 16.327], [8.943, 2.03, 23.688], [8.945, 9.026, 23.689], [3.184, 7.14, 15.269], [1.207, 0.28, 21.923], [6.458, 3.781, 21.924], [0.885, 9.03, 23.735], [6.484, 5.539, 17.491], [10.239, 0.279, 23.316], [7.773, 2.002, 20.147], [8.232, 7.148, 13.609], [2.323, 9.029, 22.209], [3.014, 3.71, 17.932], [8.944, 5.531, 23.691], [3.181, 4.41, 14.721], [8.885, 3.598, 19.504], [2.432, 2.176, 20.069], [10.527, 4.08, 18.27], [8.336, 5.511, 20.034], [7.308, 3.12, 14.134], [3.769, 7.232, 19.54], [7.542, 2.856, 16.097], [8.986, 7.274, 21.731], [3.693, 9.027, 23.682], [8.987, 0.274, 21.732], [0.885, 2.03, 23.736], [9.138, 0.1, 15.946], [5.333, 5.24, 19.205], [1.052, 9.005, 18.387], [6.459, 0.282, 21.923], [3.734, 3.776, 21.725], [1.206, 3.779, 21.921], [4.987, 7.279, 23.31], [10.193, 1.777, 19.26], [7.575, 9.03, 22.216], [2.321, 2.03, 22.208], [7.664, 9.055, 20.098], [6.133, 2.029, 23.737], [4.854, 1.881, 19.189], [10.195, 9.25, 19.763], [10.321, 7.269, 18.184], [4.986, 0.278, 23.309], [10.239, 3.778, 23.315], [1.353, 2.433, 18.263], [4.831, 9.152, 19.292], [1.208, 7.278, 21.922], [6.46, 7.281, 21.925], [4.064, 3.747, 19.626], [4.987, 3.779, 23.31], [6.133, 5.529, 23.738], [7.521, 7.164, 18.084], [3.656, 3.142, 15.971], [8.097, 8.794, 15.764], [7.573, 2.03, 22.215], [3.692, 2.027, 23.679], [3.694, 5.53, 23.68], [0.886, 5.528, 23.735], [10.239, 7.278, 23.314], [5.492, 4.241, 16.185], [8.845, 7.465, 19.575], [3.736, 7.275, 21.724], [2.431, 8.847, 20.068], [9.414, 10.302, 13.968], [8.984, 3.778, 21.732], [7.574, 5.53, 22.217], [6.133, 9.031, 23.736], [3.744, 0.313, 19.618], [8.318, -0.073, 17.837], [10.125, 5.636, 16.837], [4.146, 1.46, 14.992], [0.231, 5.897, 14.846], [4.729, 5.805, 14.449], [8.253, 5.009, 16.072], [8.883, 4.838, 13.667], [6.236, 7.067, 15.438], [9.349, 2.12, 16.144], [1.449, 7.232, 13.586], [7.478, 3.742, 18.077], [2.472, 0.203, 15.675], [6.371, 9.204, 17.443], [6.239, 0.942, 13.502], [2.791, 5.559, 20.081], [7.022, 0.912, 15.765], [2.257, 0.311, 18.217], [4.782, 7.017, 17.542], [7.502, 7.394, 11.494], [3.317, 6.28, 12.729], [1.958, 0.89, 11.276]]}, "run_times": ["melt and quench of 2 cells with the learned potential PET-MAD, 64 runs (164 atoms): 2,017 to 5,329 s each on 4 vCPUs (AMD EPYC, Intel Xeon).", "r²SCAN relaxation, 128 runs (164 atoms): 129 to 757 s each on 16 vCPUs (AMD EPYC, Intel Xeon).", "HSE06 single point, 4 runs (164 atoms): 446 to 732 s each on 16 vCPUs (AMD EPYC, Intel Xeon)."]}